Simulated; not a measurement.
{"formula": "SrCo2As2", "space_group": "I4/mmm", "property": "Bader charges", "method": {"name": "r²SCAN, with Bader's analysis of the density", "program": "our DFT code", "known_error": "In our tests on over 100 crystals, our DFT code's and VASP's mean charges of an element differed by 0.01 e in the median, and by about 0.3 e at most, in perchlorates, where our DFT code's match a calculation with all the electrons."}, "notes": ["A Bader charge is not an oxidation state: in a salt it's usually smaller, and in an alloy it also counts how the atoms share the space.", "Our own script averages the atoms' charges, and gives any maximum of the density on a bond between two like atoms of a non-metal or metalloid to those atoms.", "Electrons between the atoms, as in an electride, count as an atom's unless the density has a maximum there.", "The remaining notes are on the crystal's structure and ground state.", "r²SCAN can give a metal moments that are too large, or that the real one lacks, and can choose the wrong order."], "caution": "The crystal's structure or ground state is in some doubt; see the notes after the results.", "structure": {"cell": {"a": 3.934, "c": 11.778}, "sites": [["Sr", "2a", 0, 0, 0], ["Co", "4d", 0, 0.5, 0.25], ["As", "4e", 0, 0, 0.3543]], "relaxed_in": "r²SCAN", "starting_structure": "a calculated one from the Materials Project"}, "values": {"mean_charges_e": {"Sr": 1.42, "Co": 0.1, "As": -0.81}, "mean_basin_volumes_Å3": {"Sr": 18.6, "Co": 13.1, "As": 23.2}}, "ground_state": {"method": "r²SCAN", "program": "our DFT code", "energy_above_hull_meV_per_atom": 0, "magnetic_order": "antiferromagnetic"}, "notes_on_the_results": {"notes": ["The remaining notes are on the crystal's structure and ground state.", "In its magnetic order, a distortion strains the crystal by up to 1.5%, which is averaged out in the structure that is given."]}, "run_times": {"this_property": ["Our DFT code, r²SCAN single point with Bader charges (10 atoms, 600 k-points, spin-polarised): 56 s on 16 vCPUs (Intel Xeon)."]}}